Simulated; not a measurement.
{"formula": "Y2P", "space_group": "R-3m", "property": "optical response and colour of a metal", "method": {"name": "r²SCAN+rVV10", "program": "dft", "known_error": "In our tests on 21 metals, its reflectance near 633 nm missed the measured one by 4 percentage points in the median, but by 19 to 28 in copper, TiN and AuAl₂, and in an earlier test by 38 in VN."}, "notes": ["The spectrum is that of independent particles, without local fields or spin–orbit coupling. The free electrons' damping isn't calculated, but taken as 0.1 eV. The transitions between bands are smeared by 0.1 eV, and their lifetimes, which would smooth peaks and dips, are left out.", "A reflectance is a flat surface's at normal incidence, and the colour is that of its mirror reflection in daylight. They and ε are means over polarisations. The film is free-standing and has that mean ε, and the sunlight is AM1.5G. The sphere is far smaller than the wavelength, and a value for a range is a mean over photon energy. The dip is the lowest clear local minimum from 390 to 750 nm, and its place is only rough.", "Local fields would change ε most for light polarised perpendicular to its layers.", "The lowest plasmon is taken as the first energy at which ε₁ rises through zero with an ε₂ under 2, or under 5 if that zero is sharp. The strongest peak of energy loss can lie far higher. Over 8 eV ε₁ often grazes zero, so the plasmon can be many eV wide, and another zero could have counted. Its energy hasn't been tested against measurement."], "values": {"unscreened_plasma_energy_of_free_electrons_eV": 3.12, "least_unscreened_plasma_energy_over_polarisations_eV": 1.85, "polarisation_of_plasmon_and_onset": "across c", "lowest_plasmon_eV": 14.59, "interband_onset_eV": null, "reflectance_percent": {"450 nm": 33, "550 nm": 26, "633 nm": 33, "650 nm": 37}, "permittivity_at_633_nm": {"ε1": -0.3, "ε2": 5.8}, "dip_in_reflectance": {"wavelength_nm": 570, "reflectance_percent": 26}, "interband_ε2": {"0.5 eV": 9.0, "0.75 eV": 19, "1 eV": 21, "1.25 eV": 19, "1.5 eV": 16, "2 eV": 5.4, "3 eV": 7.9, "5 eV": 7.6}, "plasmonic_quality_−ε1/ε2_at_633_nm": 0.05, "colour_CIELAB": {"L*": 60, "a*": 7, "b*": -7, "C*": 10}, "sunlight_absorbed_by_an_opaque_piece_percent": 56, "daylight_through_a_10_nm_film_percent": 57, "width_of_hyperbolic_range_eV": 0.26, "absorption_of_a_small_sphere_in_water_um2_per_um3": {"400 to 700 nm": 21, "700 to 1350 nm": 9.7}, "mean_interband_ε2_from_800_to_2500_nm": 18}, "structure": {"cell": {"a": 3.913, "c": 18.639}, "sites": [["Y", "6c", 0, 0, 0.2488], ["P", "3a", 0, 0, 0]], "relaxed_in": "r²SCAN+rVV10", "starting_structure": "a calculated one from the Alexandria database"}, "ground_state": {"method": "r²SCAN+rVV10", "program": "dft", "energy_above_hull_meV_per_atom": 67, "magnetic_order": "none"}, "notes_on_the_results": {"notes": ["The free electrons' plasma energy is 3.12 eV (3.6 across c and 1.8 along c). The plasmon is given for light polarised across c, where the crystal conducts best. That polarisation's ε₁ first rises through zero at 0.81 eV, but with an ε₂ of 14 that is too damped to count as a plasmon. The lowest zero that is sharp, or has little loss, is the plasmon at 14.59 eV.", "Up to 8 eV, the mean ε₂ of the transitions between bands has local peaks of 23 at 0.9 eV, 8.3 at 2.8 eV and 8.3 at 4.8 eV. For light polarised across c, the ε₂ of the transitions between bands is already over 1 at 0.3 eV, the lowest energy that is looked at, so no onset is given. A clear window, in which it stays under 1 just above the plasmon, is looked for only where the plasmon lies under 5 eV.", "At 633 nm, by axis, ε is 0.58 + 4.7i across c and −2.0 + 7.9i along c. Depending on the polarisation, it reflects 28% across c and 45% along c, a contrast of 17 points.", "Between 0.5 and 5 eV, a small sphere of it in water absorbs with its most prominent peak at 1.87 eV, where its cross-section for each volume is 27 μm² per μm³ and ε is −0.60 + 5.3i for the polarisation that absorbs most. By 5 eV that cross-section has risen further, to 56. The sphere's plasmon needs ε₁ near −3.5 and a small ε₂.", "From 0.35 eV to 0.61 eV the crystal is hyperbolic: ε₁ is negative for one polarisation and positive for another, and in both larger in size than ε₂. The loss matters least at 0.39 eV, where ε is −57 + 30i across c and 18 + 9.4i along c. Its lower end is set by the positive ε₁, and just beyond it ε is 9.9 + 10i along c. Its upper end is set by the negative ε₁, and just beyond it ε is −13 + 13i across c."]}, "run_times": {"this_property": ["r²SCAN+rVV10 single point with independent-particle optics (3 atoms, 864 k-points, 48 bands, k·p interpolation between the k-points): 25 s on 4 vCPUs (AMD EPYC)."]}}